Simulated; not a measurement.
{"formula": "YScGeO5", "space_group": "C2/c", "property": "surface energy and band edges", "of": {"face": "(1 0 0)", "termination": "O, with O at 0.31 Å and YScGeO at 1.06 Å beneath it as cut"}, "method": {"name": "r²SCAN on a slab, with HSE06 for the band edges that are marked so", "program": "dft", "known_error": "In our tests on ten faces, ionisation energies were on average 0.4 eV off in HSE06 and 0.8 in r²SCAN, and up to 1.1 and 1.7 too low (MgO), and seven faces' affinities 0.3 and 0.4 eV off on average, and up to 0.9 and 1.2; the surface energy is untested."}, "notes": ["The band edges are the crystal's own, and leave out the face's states in the gap.", "The cut breaks 6.1 Sc–O (2.13 Å) and 6.1 Y–O (2.39 Å) bonds per nm², for the two new faces together.", "The slab is bare and stoichiometric. A learned potential (PET-OMat) chose its cut and starting positions, from which r²SCAN relaxed it, with its middle held. A reconstruction may have been missed.", "The remaining notes are on the crystal's structure and ground state.", "The gap in r²SCAN is typically 20 to 30% too narrow, by our tests."], "caution": "Some of these results are doubtful; see the notes after them.", "structure": {"cell": {"a": 6.731, "b": 9.06, "c": 7.179, "beta": 112.46}, "sites": [["Y", "4e", 0, 0.3275, 0.25], ["Sc", "4a", 0, 0, 0], ["Ge", "4e", 0, 0.6734, 0.25], ["O", "4e", 0, 0.0949, 0.25], ["O", "8f", 0.1213, 0.2156, 0.6225], ["O", "8f", 0.1705, 0.4493, 0.9287]], "relaxed_in": "r²SCAN", "starting_structure": "a calculated one from the Alexandria database", "slab": {"atoms": 96, "thickness_A": 18.7, "surface_cell": {"a": 7.18, "b": 9.06, "gamma": 90.0}}}, "values": {"surface_energy_J_per_m2": 0.7, "ionisation_energy_eV": 7.05, "electron_affinity_eV": 2.73, "ionisation_energy_hse06_eV": 7.79, "electron_affinity_hse06_eV": 2.44, "gap_at_face_eV": 4.18, "filled_surface_states_above_valence_top_eV": 0.14, "tensile_surface_stress_averaged_over_directions_N_per_m": 2.0, "outer_atoms_move_out_from_slab_middle_A": {"O": -0.04}}, "ground_state": {"method": "r²SCAN", "program": "dft", "energy_above_hull_meV_per_atom": 69, "magnetic_order": "none"}, "notes_on_the_results": {"notes": ["Relaxed in a learned potential, the crystal itself gains a little by distorting, which may have lowered this surface energy by up to 0.06 J/m²."]}, "run_times": {"this_property": ["The learned potential PET-OMat, first guess at the structure, which DFT may not use (16 atoms): 8 s on 4 vCPUs (AMD EPYC).", "The learned potential PET-OMat, screening and relaxations of candidate slabs, 3 runs (at most 128 atoms): from 3.1 min (1 face) to 15 min (13 faces) on 16 vCPUs (AMD EPYC), summing to 23 min.", "r²SCAN relaxation in a fixed cell, 6 runs (cell with vacuum): from 26 s (48 atoms, 9 k-points, 7 steps) to 85 s (64 atoms, 9 k-points, 8 steps) on 16 vCPUs (Intel Xeon), summing to 5.1 min.", "r²SCAN single point, 9 runs (cell with vacuum): from 13 s (48 atoms, 6 k-points) to 71 s (96 atoms, 8 k-points) on 16 vCPUs (Intel Xeon), summing to 5.1 min.", "r²SCAN single point, 3 runs (16 atoms): from 10 s (64 k-points) to 13 s (72 k-points) on 4 vCPUs (Intel Xeon), summing to 34 s.", "r²SCAN single point with band energies, 3 runs (cell with vacuum): from 83 s (96 atoms, 9 k-points, bands at 14 k-points) to 2.6 min (96 atoms, 8 k-points, bands at 22 k-points) on 16 vCPUs (Intel Xeon), summing to 6.0 min.", "r²SCAN single point with band energies, 2 runs (16 atoms, bands at 1 k-point): 6 s (30 k-points) and 7 s (45 k-points) on 4 vCPUs (Intel Xeon).", "HSE06 single point with band energies (16 atoms, 30 k-points, bands at 2 k-points): 15 s on 16 vCPUs (Intel Xeon).", "HSE06 single point, 3 runs (cell with vacuum): from 1.8 min (64 atoms, 4 k-points) to 3.8 min (64 atoms, 6 k-points) on 16 vCPUs (Intel Xeon), summing to 7.7 min.", "Together these used 13 vCPU-hours.", "These runs were for 3 cuts of its faces together."]}}